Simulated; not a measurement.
{"formula": "ScMgIr2", "space_group": "P4/mmm", "property": "orbital make-up of the electronic states", "method": {"name": "r²SCAN, with Löwdin's projections of the states", "program": "our DFT code", "known_error": "In our tests on 61 crystals, our DFT code and VASP agreed within 0.05 eV on a centre and 1 point on a share nine times in ten, but another choice of orbitals often changes a share by 10 to 60% of itself, and typically moves a centre by 0.1 eV, or by 0.3 for an early metal's d and 0.7 for a metal's p."}, "notes": ["Our DFT code projects the states on free atoms' orbitals, made orthogonal by Löwdin's method, and our own script averages over energy, so counts and shares are approximate.", "A shell's centre is the mean energy of the middle 80% of its filled states, over all its element's atoms, and its marks are the means around their 10% and 90% points. Its count includes its share of the bonds, so a formally empty shell has one too.", "Energies are from the Fermi level, and states are counted down to −12 eV, or −17 for Sc 3d. A shell may have gaps between its marks, so its centre is a mean and needn't be a level. Weight in a distant band can pull a mark far out, and the centre too.", "Densities of states are of both spins, and are converged to about 5%, except beside narrow peaks and in dips. Those at the Fermi level are averaged over about 0.1 eV, so beside a steep edge they take in its tail.", "The rest of the states lies in shells that aren't named, such as most elements' outer s, or in no orbital, as between the atoms. Most metals' empty p shells aren't projected on, so their neighbours' counts and shares take in part of that weight.", "The d shell of Sc is wide enough to take in part of the neighbours' states, so its weight in the filled states and at the Fermi level can be too high.", "These states are calculated without spin–orbit coupling, which would split Ir 5d."], "values": {"filled_shells": {"Sc 3d": {"electrons_per_atom": 1.9, "centre_eV": -2.7, "lower_mark_eV": -4.5, "upper_mark_eV": -0.7}, "Ir 5d": {"electrons_per_atom": 8.3, "centre_eV": -2.37, "lower_mark_eV": -4.0, "upper_mark_eV": -0.9}}, "states_at_the_fermi_level_per_eV_per_atom": 0.32, "mean_states_per_eV_per_atom_in_ranges_from_the_fermi_level": {"−1.5 to 0 eV": 0.93, "−0.3 to 0 eV": 0.37, "0 to 0.3 eV": 0.31, "0 to 1.5 eV": 0.22}, "shares_at_the_fermi_level_percent": {"Ir 5d": 45, "Sc 3d": 19, "the rest": 36}, "states_at_the_fermi_level_per_eV_per_atom_of_its_element": {"Sc 3d": 0.25, "Ir 5d": 0.29}}, "structure": {"cell": {"a": 4.422, "c": 3.194}, "sites": [["Sc", "1a", 0, 0, 0], ["Mg", "1c", 0.5, 0.5, 0], ["Ir", "2e", 0, 0.5, 0.5]], "relaxed_in": "r²SCAN", "starting_structure": "a calculated one from the Open Quantum Materials Database"}, "ground_state": {"method": "r²SCAN", "program": "our DFT code", "energy_above_hull_meV_per_atom": 11, "magnetic_order": "none"}, "notes_on_the_results": {"notes": ["Within 1.5 eV of the Fermi level the density of states, per eV and atom and averaged over about 0.1 eV, is highest (1.60) at −1.30 eV. Within 1.5 eV of the Fermi level it is lowest (0.039) at +1.00 eV."]}, "run_times": {"this_property": ["Our DFT code, r²SCAN single point with density of states (4 atoms, 704 k-points, 4,725-point k-mesh for the density of states): 33 s on 4 vCPUs (Intel Xeon)."]}}